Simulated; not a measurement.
{"formula": "SrPd5As2", "space_group": "Immm", "property": "electric field gradients and quadrupole couplings", "method": {"name": "r²SCAN", "program": "dft", "known_error": "In our tests on 74 crystals, 83 quadrupole couplings of various elements lay typically 10% from the measured ones, and within 25% four times in five, though small ones can be far off."}, "notes": ["The gradients are for atoms at rest. Vzz is the tensor's principal value of largest size. A coupling is the size of eQVzz/h, for the isotope's tabulated quadrupole moment Q (Stone, IAEA, INDC(NDS)-0833, 2021). A site's number counts its element's sites in the structure's order."], "caution": "Some of these results are doubtful; see the notes after them.", "structure": {"cell": {"a": 4.145, "b": 7.198, "c": 9.719}, "sites": [["Sr", "2a", 0, 0, 0], ["Pd", "2d", 0.5, 0, 0.5], ["Pd", "8l", 0, 0.1912, 0.3473], ["As", "4j", 0.5, 0, 0.253]], "relaxed_in": "r²SCAN", "starting_structure": "a calculated one from the Alexandria database"}, "values": {"sites": {"Sr": {"Vzz_1e21_V_per_m2": -1.52, "asymmetry": 0.59, "isotope": "87Sr", "quadrupole_coupling_size_MHz": 11.2, "highest_NQR_line_MHz": 1.81}, "Pd1": {"Vzz_1e21_V_per_m2": null}, "Pd2": {"Vzz_1e21_V_per_m2": null}, "As": {"Vzz_1e21_V_per_m2": 10.2, "asymmetry": 0.94, "Vzz_axis": "along a", "isotope": "75As", "quadrupole_coupling_size_MHz": 76.6, "highest_NQR_line_MHz": 43.6}}}, "ground_state": {"method": "r²SCAN", "program": "dft", "energy_above_hull_meV_per_atom": 13, "magnetic_order": "none"}, "notes_on_the_results": {"notes": ["In 10²¹ V/m², Vzz comes out as +3.37 (asymmetry 0.21) at Pd1 and −2.73 (asymmetry 0.82) at Pd2. That isn't given as a value, since it's what is left of large parts that cancel, on which our codes have disagreed.", "By Löwdin's projections, As's p orbital along the axis of Vzz holds 1.14 electrons, and the two across it 1.23 each on average. These counts move charge from anions to cations, so they compare only between sites with like neighbours, and to about 0.03 electron. In our tests an imbalance of under 0.2 electron followed the gradient poorly.", "At Sr, a coarser mesh of k-points may change the gradient by up to a quarter, or by 0.04 × 10²¹ V/m² where it is small.", "Where the asymmetry is near 1, Vzz's sign and axis say little."]}, "run_times": {"this_property": ["r²SCAN single point with electric field gradients, 2 runs (8 atoms): 15 s (1,215 k-points) and 23 s (2,880 k-points) on 16 vCPUs (AMD EPYC).", "r²SCAN single point (8 atoms, 640 k-points): 50 s on 4 vCPUs (AMD EPYC).", "Together these used 13 vCPU-minutes."]}}